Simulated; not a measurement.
{"formula": "YAlS3", "space_group": "Ama2", "property": "spin–orbit splittings at the band edges", "method": {"name": "r²SCAN with spin–orbit coupling", "program": "dft", "known_error": "In our tests on 11 semiconductors with no atom heavier than tellurium, r²SCAN's split-off energies were typically 5% under the measured ones (in Carrier and Wei, arXiv:cond-mat/0403409), while its gaps are usually too narrow, and its spin splittings have had only one test against measurement (Sakano et al., arXiv:1205.3005)."}, "notes": ["The bands, and so the gap, were made self-consistent with spin–orbit coupling, with no atom moved.", "Coordinates of k are in the reciprocal axes of the conventional cell.", "The remaining notes are on the crystal's structure and ground state.", "The gap in r²SCAN+rVV10 is typically 20 to 30% too narrow, by our tests."], "values": {"r²SCAN_gap_without_the_coupling_eV": 2.71, "r²SCAN_gap_with_the_coupling_eV": 2.7, "valence_top_at": "near k = (0.04, 0.02, 0.1)", "conduction_bottom_at": "Γ", "valence_spin_splitting_meV": 2, "conduction_spin_splitting_meV": 0, "conduction_spin_splitting_coefficient_α_eV_Å": "under 0.05"}, "structure": {"cell": {"a": 3.864, "b": 20.73, "c": 6.327}, "sites": [["Y", "4b", 0.25, 0.17, 0], ["Al", "4b", 0.25, 0.3828, 0.0651], ["S", "4b", 0.25, 0.0735, 0.7008], ["S", "4b", 0.25, 0.2833, 0.2273], ["S", "4b", 0.25, 0.3883, 0.7163]], "relaxed_in": "r²SCAN+rVV10", "starting_structure": "a calculated one from the Alexandria database"}, "ground_state": {"method": "r²SCAN+rVV10", "program": "dft", "energy_above_hull_meV_per_atom": 65, "magnetic_order": "none"}, "notes_on_the_results": {"notes": ["Without the coupling, neither edge is a threefold level that lies clear of the other bands, so no split-off energy is given.", "Spins at the valence edge: the band's two branches lie 1.7 meV apart. The edge lies 0.124 Å⁻¹ from Γ, where time reversal makes them meet, and 2.3 meV higher than the band there. That is more than the splitting, so the edge has been moved by something else, and no linear coefficient describes it.", "Spins at the conduction edge: the band's two branches lie within 1 meV of each other. Near Γ they have no splitting that is linear in k, or one with a coefficient under 0.05 eV Å. The fit gives about 0.007, which is too small to be resolved here."]}, "run_times": {"this_property": ["r²SCAN single point, 2 runs (10 atoms): 12 s (36 k-points) and 19 s (144 k-points) on 4 vCPUs.", "r²SCAN single point with band energies, 3 runs (10 atoms, 36 k-points): from 10 s (bands at 7 k-points) to 24 s (bands at 61 k-points) on 4 vCPUs, summing to 46 s.", "r²SCAN+SOC single point with band energies (10 atoms, 36 k-points, with a search for the band edges over many further k-points): 23 s on 16 vCPUs (AMD EPYC).", "Together these used 11 vCPU-minutes."]}}